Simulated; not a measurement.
{"formula": "Ti5NiIr4", "space_group": "P4/mmm", "property": "electric field gradients and quadrupole couplings", "method": {"name": "r²SCAN", "program": "our DFT code", "known_error": "These runs use's own PAW data, which differ from the ground state's."}, "notes": ["The gradients are for atoms at rest. Vzz is the tensor's principal value of largest size. A coupling is the size of eQVzz/h, for the isotope's tabulated quadrupole moment Q (Stone, IAEA, INDC(NDS)-0833, 2021). A site's number counts its element's sites in the structure's order.", "Spin–orbit coupling is left out, which can move the gradients at and beside Ir. In our tests it moved some heavy elements' by next to nothing, and Bi's in Bi₂Se₃ by over half."], "caution": "Some of these results are doubtful; see the notes after them.", "values": {"sites": {"Ti1": {"Vzz_1e21_V_per_m2": -0.52, "asymmetry": 0.0, "isotope": "49Ti", "quadrupole_coupling_size_MHz": 3.08, "highest_NQR_line_MHz": 0.661}, "Ti2": {"Vzz_1e21_V_per_m2": 0.07, "asymmetry": 0.0, "isotope": "49Ti", "quadrupole_coupling_size_MHz": 0.4, "highest_NQR_line_MHz": 0.086}, "Ti3": {"Vzz_1e21_V_per_m2": -0.15, "asymmetry": 0.0, "isotope": "49Ti", "quadrupole_coupling_size_MHz": 0.919, "highest_NQR_line_MHz": 0.197}, "Ni": {"Vzz_1e21_V_per_m2": 1.94, "asymmetry": 0.0, "isotope": "61Ni", "quadrupole_coupling_size_MHz": 7.59, "highest_NQR_line_MHz": 3.8}, "Ir1": {"Vzz_1e21_V_per_m2": 6.2, "asymmetry": 0.0, "Vzz_axis": "along c", "isotope": "191Ir", "quadrupole_coupling_size_MHz": 122, "highest_NQR_line_MHz": 61.2}, "Ir2": {"Vzz_1e21_V_per_m2": 2.33, "asymmetry": 0.0, "Vzz_axis": "along c", "isotope": "191Ir", "quadrupole_coupling_size_MHz": 46.1, "highest_NQR_line_MHz": 23.0}}}, "structure": {"cell": {"a": 2.941, "c": 16.838}, "sites": [["Ti", "1a", 0, 0, 0], ["Ti", "2g", 0, 0, 0.2054], ["Ti", "2g", 0, 0, 0.4083], ["Ni", "1d", 0.5, 0.5, 0.5], ["Ir", "2h", 0.5, 0.5, 0.1042], ["Ir", "2h", 0.5, 0.5, 0.3086]], "relaxed_in": "r²SCAN", "starting_structure": "a calculated one from the Alexandria database"}, "ground_state": {"method": "r²SCAN", "program": "our DFT code", "energy_above_hull_meV_per_atom": 49, "magnetic_order": "none"}, "notes_on_the_results": {"notes": ["By Löwdin's projections in our DFT code, Ir1's d orbitals hold 8.00 electrons, and dxy + dx²−y² − (dxz + dyz)/2 − dz² is −0.11, with z along the axis of Vzz; Ir2's d orbitals hold 7.99 electrons, and dxy + dx²−y² − (dxz + dyz)/2 − dz² is −0.06, with z along the axis of Vzz. These counts move charge from anions to cations, so they compare only between sites with like neighbours, and to about 0.03 electron. A positive imbalance makes Vzz more positive, but uneven p orbitals, which aren't counted, often outweigh it.", "The gradient at Ir1 and Ir2 is less sure than the known error says.", "The gradient at Ni is less sure than the known error says. In our repeats of gradients over 0.3 × 10²¹ V/m² that passed our other checks, our DFT code's and VASP's sizes differed by over a quarter at 17 of 48 sites of Ni, against 4% of the sites of most other elements.", "At Ti1, Ti2, Ti3 and Ni, a coarser mesh of k-points may change the gradient by up to a quarter, or by 0.04 × 10²¹ V/m² where it is small."]}, "run_times": {"this_property": ["Our DFT code, r²SCAN single point with electric field gradients (10 atoms, 2,700 k-points): 2.5 min on 4 vCPUs (Intel Xeon).", "Our DFT code, r²SCAN single point with electric field gradients on a coarser k-mesh as a check (10 atoms, 1,350 k-points): 72 s on 4 vCPUs (Intel Xeon).", "Our DFT code, r²SCAN single point (10 atoms, 576 k-points): 48 s on 4 vCPUs (Intel Xeon).", "Together these used 18 vCPU-minutes."]}}